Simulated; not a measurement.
{"formula": "C7H6Cl2N4", "space_group": "P2_1/c", "property": "relaxed structure and formation energy", "method": {"name": "r²SCAN+rVV10", "program": "dft", "known_error": "On molecular and organic crystals with hydrogen in our tests, none with a Hubbard U, it put 14 formation energies 0.1 eV per atom below their measured enthalpies, and made volumes 5% too small, on average. Its competing phases and elements may have used any of our builds. Put on one zero, their energies agreed within 0.13 meV per atom in nine of ten, but about one magnetic run in fifty ended in another state."}, "notes": ["The hull is built from a list of measured and predicted phases of these elements, in the same method. Most of those were relaxed by a learned potential and then loosely by DFT, which in a few left the potential's cell as it was.", "The formation energy leaves out zero-point energy, which matters with so much hydrogen.", "The cohesive energy is relative to free atoms, and not to free molecules.", "An organic compound can lie far above the hull and still keep, since its bonds change only over high barriers.", "The groups are judged by their atoms' distances, and leave out bonds to metals.", "A label such as C1 counts that element's sites, in the structure's order.", "The formation energy is relative to graphite, H₂ molecules, N₂ molecules and Cl₂ molecules.", "Our list of phases has no other structure of this formula, so none was compared.", "In a crystal of molecules, the gap in r²SCAN+rVV10 was typically 35 to 45% narrower than by G₀W₀ in our tests."], "structure": {"cell": {"a": 4.127, "b": 10.005, "c": 21.21, "beta": 98.42}, "sites": [["C", "4e", 0.0611, 0.0022, 0.418], ["C", "4e", 0.0725, 0.0125, 0.9248], ["C", "4e", 0.1717, 0.0027, 0.1258], ["C", "4e", 0.1542, 0.1389, 0.4378], ["C", "4e", 0.1704, 0.1426, 0.9438], ["C", "4e", 0.2816, 0.1366, 0.1513], ["C", "4e", 0.3112, 0.6176, 0.6553], ["H", "4e", 0.1573, 0.2154, 0.1216], ["H", "4e", 0.1809, 0.5678, 0.9532], ["H", "4e", 0.2032, 0.0113, 0.5908], ["H", "4e", 0.1988, 0.5719, 0.4496], ["H", "4e", 0.2301, 0.1488, 0.2001], ["H", "4e", 0.5456, 0.1496, 0.1531], ["N", "4e", 0.0108, 0.2481, 0.9107], ["N", "4e", 0.2315, 0.74, 0.6387], ["N", "4e", 0.3879, 0.1742, 0.4842], ["N", "4e", 0.4001, 0.19, 0.9887], ["Cl", "4e", 0.2059, 0.5389, 0.8433], ["Cl", "4e", 0.3892, 0.1036, 0.7794]], "relaxed_in": "r²SCAN+rVV10", "before_relaxation": {"source": "a measured one from the Crystallography Open Database", "space_group": "P2_1/c", "cell": {"a": 4.264, "b": 10.144, "c": 21.623, "beta": 99.9}, "sites": [["C", "4e", 0.0688, 0.0058, 0.4163], ["C", "4e", 0.0792, 0.0154, 0.9235], ["C", "4e", 0.1582, 0.0005, 0.1258], ["C", "4e", 0.1618, 0.1409, 0.4365], ["C", "4e", 0.1785, 0.1437, 0.9431], ["C", "4e", 0.2696, 0.1343, 0.1507], ["C", "4e", 0.2985, 0.6189, 0.6555], ["H", "4e", 0.1508, 0.1975, 0.1229], ["H", "4e", 0.16, 0.5559, 0.9488], ["H", "4e", 0.161, 0.0024, 0.5895], ["H", "4e", 0.1881, 0.551, 0.4461], ["H", "4e", 0.2251, 0.1464, 0.1923], ["H", "4e", 0.4929, 0.1466, 0.1509], ["N", "4e", 0.0213, 0.2471, 0.9099], ["N", "4e", 0.2218, 0.7388, 0.6398], ["N", "4e", 0.3908, 0.1745, 0.4828], ["N", "4e", 0.4019, 0.1899, 0.9873], ["Cl", "4e", 0.2022, 0.5347, 0.8446], ["Cl", "4e", 0.4011, 0.1051, 0.7802]]}}, "values": {"formation_energy_eV_per_atom": 0.009, "energy_above_hull_meV_per_atom": 360, "cohesive_energy_eV_per_atom": 4.72, "band_gap_eV": 2.89, "gap_is_direct": false, "least_direct_gap_eV": 2.97, "density_g_per_cm3": 1.66, "volume_Å3_per_atom": 11.4, "magnetic_order": "none", "covalent_groups_of_non_metals_per_formula_unit": {"C7H6Cl2N4": 1}, "dimensions_of_bonding": 0, "is_polar": false, "nearest_neighbours_Å": {"C–H": 1.09, "C–N": 1.3, "N–N": 1.34, "C–C": 1.37, "C–Cl": 1.72}, "neighbours": {"C1": "2 H at 1.09 Å (112° apart), 1 C at 1.47 Å and 1 Cl at 1.82 Å (C–C–Cl 111°)", "C2": "1 H at 1.09 Å and 2 C at 1.37 and 1.40 Å (C–C–C 118°)", "C3": "3 C (1 at 1.37, 1 at 1.44 and 1 at 1.49 Å)", "C4 and C5": "2 N at 1.32 to 1.38 Å and 1 C at 1.40 to 1.47 Å", "C6": "3 H at 1.09 Å and 1 C at 1.49 Å", "C7": "1 N at 1.30 Å, 1 C at 1.44 Å (N–C–C 127°) and 1 Cl at 1.72 Å", "H1, H2, H3, H4, H5 and H6": "1 C at 1.09 Å", "N1": "1 N at 1.34 Å and 2 C at 1.36 and 1.38 Å", "N2, N3 and N4": "1 C at 1.30 to 1.33 Å and 1 N at 1.34 to 1.36 Å (C–N–N 107 to 113°)", "Cl1 and Cl2": "1 C at 1.72 to 1.82 Å"}, "lowest_mixture_of_other_formulas": [{"formula": "NH4Cl", "space_group": "P-43m", "share_of_atoms": 0.474, "formation_energy_eV_per_atom": -0.706, "structure_is_from": "the Materials Project"}, {"formula": "C", "share_of_atoms": 0.36}, {"formula": "N2", "space_group": "P4_2/mnm", "share_of_atoms": 0.132, "formation_energy_eV_per_atom": -0.047, "structure_is_from": "the Materials Project"}, {"formula": "C2Cl6", "space_group": "Pnma", "share_of_atoms": 0.035, "formation_energy_eV_per_atom": -0.301, "structure_is_from": "the Materials Project"}], "energy_above_that_mixture_meV_per_atom": 360}, "measured": ["Measured at an unlisted temperature: a = 4.264 Å, b = 10.144 Å, c = 21.623 Å and β = 99.90° (Acta Crystallographica E, 2006; COD 2208433). The relaxed volume is 6.0% smaller. In the measured cell, the relaxed fractional coordinates put every atom but H within 0.07 Å of its measured place, and every H within 0.23 Å. A measured place of H is often rough, above all where it was found with X-rays, which hardly see H and put it too near the atom that it is bonded to."], "notes_on_the_results": {"notes": ["DFT reaches this structure both by itself and after a learned potential has taken the relaxation's first steps. No distortion of lower symmetry was looked for, except any that an order of spins or orbitals brings, so the crystal may be unstable against one.", "Its volume ends 6% smaller than in the measured structure from which it began. The calculation leaves out thermal and zero-point expansion.", "The strongest bonds, judged by their lengths, form separate C₇H₆N₄Cl₂ groups, and the shortest contact between those is H–N at 2.28 Å. Between atoms other than H it is C–C at 3.22 Å.", "No moments survive from a start with parallel spins.", "The band gap is indirect, from a point near k = (0.4, 0, −0.57) to a point near k = (0, 0.33, 0). The least direct gap lies at Γ. Here k is in the reciprocal axes of the conventional cell."]}, "run_times": {"relaxation_and_ground_state": ["The learned potential PET-MAD, first guess at the structure, which DFT may not use (76 atoms): 26 s on 4 vCPUs (Intel Xeon).", "r²SCAN+rVV10 single point, 2 runs (76 atoms, 12 k-points, spin-polarised): 12 to 19 s each on 16 vCPUs (Intel Xeon).", "r²SCAN+rVV10 relaxation, 4 runs (76 atoms): from 13 s (12 k-points, 2 steps) to 62 s (12 k-points, 16 steps) on 16 vCPUs, summing to 1.9 min.", "r²SCAN+rVV10 single point with band energies, 3 runs (76 atoms, 12 k-points): from 11 s (bands at 8 k-points) to 22 s (bands at 42 k-points) on 16 vCPUs (Intel Xeon), summing to 51 s.", "Together these used 55 vCPU-minutes."]}}